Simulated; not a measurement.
{"formula": "Li2SnBr6", "space_group": "R-3", "property": "orbital make-up of the electronic states", "method": {"name": "r²SCAN+rVV10, with Löwdin's projections of the states", "program": "our DFT code", "known_error": "In our tests on 61 crystals, our DFT code and VASP agreed within 0.05 eV on a centre and 1 point on a share nine times in ten, but another choice of orbitals often changes a share by 10 to 60% of itself, and typically moves a centre by 0.1 eV, or by 0.3 for an early metal's d and 0.7 for a metal's p."}, "notes": ["Our DFT code projects the states on free atoms' orbitals, made orthogonal by Löwdin's method, and our own script averages over energy, so counts and shares are approximate.", "A shell's centre is the mean energy of the middle 80% of its filled states, over all its element's atoms, and its marks are the means around their 10% and 90% points. Its count includes its share of the bonds, so a formally empty shell has one too.", "Energies are from the valence-band top, and states are counted down to −17 eV. A shell may have gaps between its marks, so its centre is a mean and needn't be a level. Weight in a distant band can pull a mark far out, and the centre too.", "The shares of the highest filled and the lowest empty state are means over any states that are degenerate with them. Those within 0.3 eV can differ, since a flatter band nearby can outweigh that state.", "The rest of the states lies in shells that aren't named, such as most elements' outer s, or in no orbital, as between the atoms. Most metals' empty p shells aren't projected on, so their neighbours' counts and shares take in part of that weight.", "These states are calculated without spin–orbit coupling, which would split Br 4p and Sn 5p.", "The remaining notes are on the crystal's structure and ground state.", "The gap of a halide in r²SCAN+rVV10 is typically 25 to 35% too narrow, by our tests.", "With spin–orbit coupling a gap in r²SCAN+rVV10 is usually too narrow, so it needn't be nearer the real one than the gap without."], "values": {"filled_shells": {"Sn 5s": {"electrons_per_atom": 1.2, "centre_eV": -7.15, "lower_mark_eV": -14.3, "upper_mark_eV": -6.3}, "Sn 5p": {"electrons_per_atom": 1.9, "centre_eV": null, "lower_mark_eV": null, "upper_mark_eV": -2.6}, "Br 4p": {"electrons_per_atom": 5.4, "centre_eV": -1.32, "lower_mark_eV": -3.2, "upper_mark_eV": -0.2}}, "shares_within_0.3_eV_of_the_valence_band_top_percent": {"Br 4p": 99, "the rest": 1}, "shares_within_0.3_eV_of_the_conduction_band_bottom_percent": {"Br 4p": 58, "Sn 5s": 38, "the rest": 5}, "shares_of_the_highest_filled_state_percent": {"Br 4p": 99, "the rest": 1}, "shares_of_the_lowest_empty_state_percent": {"Br 4p": 53, "Sn 5s": 36, "the rest": 12}}, "structure": {"cell": {"a": 6.655, "c": 18.69}, "sites": [["Li", "6c", 0, 0, 0.3324], ["Sn", "3a", 0, 0, 0], ["Br", "18f", 0.0031, 0.3241, 0.0809]], "relaxed_in": "r²SCAN+rVV10", "starting_structure": "a calculated one, made by putting other elements into a structure from the Materials Project or the Crystallography Open Database and relaxing it with the learned potential PET-OMat"}, "ground_state": {"method": "r²SCAN+rVV10", "program": "our DFT code", "energy_above_hull_meV_per_atom": 0, "magnetic_order": "none"}, "notes_on_the_results": {"notes": ["Part of Sn 5p lies far down, among the s bands, which pull its lower mark down to −13.8 eV, and can pull its centre too, which comes out at −5.68 eV, so neither is given as a value."]}, "run_times": {"this_property": ["Our DFT code, r²SCAN+rVV10 single point with density of states (9 atoms, 5×5×5 k-mesh, 10×10×10 k-mesh for the density of states): 15 s on 16 vCPUs (Intel Xeon)."]}}